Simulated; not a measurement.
{"material": "amorphous SiO₂/largely crystalline HfO₂ with an oxide layer of 75% Ge and 25% In", "family": "dipole layers between amorphous silica and largely crystalline hafnia", "design": {"dopant": "In", "codopant": "Ge", "share": 75}, "added_cations_1e14_per_cm2": {"Ge": 5.44, "In": 1.81}, "method": "Learned potentials made this structure. NEP89 quenched the two films, and PET-MAD relaxed them, and then, with every mass set to 25 u, melted the middle of the stack at 5000 K, held it at 3200 K for 4.5 ps, cooled it to 1400 K in 9 ps and then to 100 K, and relaxed it. r²SCAN at 500 eV (PAW, Γ point, dipole correction) then relaxed it for up to 12 steps, towards 0.12 eV/Å. Atoms tagged 0 stayed where the potentials put them, and those tagged 2 moved as one body. The undoped stacks' and crystalline oxides' values were calculated beforehand in the DFT code, with the same PAW files. A threshold shift is the vacuum step of a blank, which is the same stack with a layer of HfO₂, less this stack's.", "check_against_measurements": "This method missed its check: for six elements, differences between mean shifts were 0.32 V off, where 0.25 was allowed and predicting no change gives 0.44. That supports a large change's direction, and not its size. The other quantities are unchecked. No measured shift was compared for Ge. No measured shift was compared for In.", "limits": "There is no silicon channel, gate metal or fixed charge, and the layer was put at the interface by hand. The potentials have no explicit long-range electrostatics. PET-MAD's energies favour large dipoles more than r²SCAN's do, so it probably exaggerates differences between layers. The slab's free faces can set its gap. The melt's height is fixed by an assumed volume for each oxide, which the added thickness mostly repeats.", "note": "This is one small glass. Its step scatters from glass to glass by 0.6 to 1.2 V, depending on the layer, so only the mean of many is a prediction. A state's shares are as the DFT code divides it among the atoms, and another division would give other shares.", "zero_of_the_shifts": "The blank only adds HfO₂ to HfO₂, which should shift nothing, yet its vacuum step lies 0.26 ± 0.05 V from that of the stack with no layer, for an unknown cause. So the zero of these shifts is unsure by about that much, and those from the blank were mostly more negative than the measured ones. This layer's mean shift is negative from the blank and positive from the stack with no layer, so the calculation doesn't show which way it moves a threshold.", "threshold_shift_of_all_cells_V": {"mean": -0.107, "standard_error": 0.071, "cells": 124, "mean_from_the_stack_with_no_layer": 0.168}, "r2SCAN": {"vacuum_step_hafnia_less_silica_eV": -1.72, "slab_gap_eV": 3.506, "highest_filled_state_shares": {"O": 0.95, "Si": 0.02, "Hf": 0.01, "Ge": 0.01, "In": 0.01}, "lowest_empty_state_shares": {"O": 0.56, "Si": 0.03, "Hf": 0.11, "Ge": 0.23, "In": 0.07}, "threshold_shift_V": 0.617, "largest_force_left_eV_per_angstrom": 0.077, "dopants": {"Ge": {"effective_coordination_number": 4.25, "oxygen_bond_angstrom": 1.792, "share_of_its_oxygens_on_Si": 0.23, "share_of_its_oxygens_on_Hf": 0.77}, "In": {"effective_coordination_number": 4.2, "oxygen_bond_angstrom": 2.074, "share_of_its_oxygens_on_Si": 0.44, "share_of_its_oxygens_on_Hf": 0.33}}, "Si_O_Si_bridges": 42, "oxygens_on_one_Si": 12, "O_O_bonds": 0}, "structure_from_the_learned_potentials": {"cell_angstrom": [10.5, 10.5, 29.0], "elements": "O Si O Si O O Si Si O Si O Si O O O O Si O O O O Si Si O O O Si O O O O O Si O O O O Si O O O O Si O O Si Si Si O O O Si O O Si O O O O O O Si Si O O O O O Si Si Si Si O O O O O Hf O Hf O Hf O O O O Hf O O O Hf O O O Hf Hf O O O O O Hf O O O Hf O O O O O Hf Hf Hf Hf Hf Hf O O Hf O O O O Hf Hf O Hf O O Hf O Hf O O O O Hf Hf Hf O O O O O O Ge O Ge In O O Ge O Ge Ge In O O O O O Ge O O O O", "tags": "11000111100000111010100001100110101010001001010000001100100111111111110012121112111122121221121111122122122212211212212221221212222211112212121111111111111111111111111", "positions_angstrom": [[5.277, 7.818, 15.59], [6.862, 0.028, 14.504], [5.775, 4.204, 5.541], [0.482, 7.724, 6.184], [7.397, 4.171, 7.551], [2.803, 3.691, 9.933], [7.813, 10.224, 11.656], [4.551, 6.055, 12.366], [5.233, 0.042, 14.988], [7.151, 4.893, 6.104], [1.87, 5.605, 8.42], [2.647, 4.184, 8.43], [4.549, 8.046, 6.442], [10.038, 4.964, 7.416], [7.169, 2.53, 9.647], [7.746, 6.863, 14.401], [5.722, 7.178, 9.848], [0.224, 9.252, 5.64], [7.276, 7.704, 9.798], [6.677, 8.81, 7.555], [6.802, 10.014, 12.954], [1.114, 0.074, 6.092], [10.056, 5.0, 5.784], [2.691, 8.866, 8.345], [0.391, 0.531, 7.461], [0.928, 4.249, 11.765], [2.468, 3.852, 11.492], [0.072, 7.45, 7.76], [1.223, 1.496, 5.311], [10.219, 5.834, 9.981], [1.088, 0.555, 12.04], [8.544, 4.627, 5.28], [3.088, 8.988, 9.943], [0.797, 4.043, 5.304], [2.942, 2.407, 12.082], [3.434, 2.932, 5.596], [7.147, 10.128, 10.133], [5.918, 7.465, 7.073], [4.088, 4.281, 7.694], [10.306, 6.548, 5.302], [4.107, 7.51, 12.935], [8.363, 1.619, 7.646], [0.286, 5.98, 8.44], [9.069, 3.642, 10.909], [2.669, 10.062, 6.146], [8.668, 5.552, 14.111], [9.507, 0.617, 8.268], [7.537, 9.067, 8.901], [5.611, 6.534, 8.365], [2.092, 7.518, 6.132], [8.942, 9.605, 8.373], [4.738, 3.371, 6.498], [8.174, 1.315, 11.806], [9.683, 1.338, 9.715], [7.131, 2.637, 8.035], [1.788, 3.089, 7.558], [9.254, 5.587, 12.577], [5.706, 2.26, 7.268], [6.842, 6.506, 6.136], [7.61, 4.268, 14.425], [4.593, 8.338, 10.038], [8.527, 2.198, 10.51], [5.969, 4.098, 14.368], [5.458, 5.322, 13.478], [3.3, 5.065, 12.145], [1.925, 8.238, 10.766], [5.47, 6.126, 11.037], [3.248, 0.023, 10.586], [2.637, 0.801, 11.897], [10.001, 4.87, 11.3], [1.808, 2.898, 5.92], [3.081, 8.616, 6.78], [9.22, 2.659, 19.528], [2.13, 8.98, 23.716], [9.302, 5.332, 20.05], [5.631, 8.978, 23.712], [5.906, 7.776, 19.432], [0.397, 6.882, 19.554], [7.143, 2.372, 17.629], [3.882, 2.581, 23.278], [2.123, 5.761, 20.066], [3.795, 1.569, 19.564], [10.377, 5.657, 17.943], [10.253, 3.19, 17.154], [3.884, 4.05, 21.887], [7.383, 4.049, 21.896], [0.841, 6.388, 16.302], [2.14, 6.537, 23.66], [7.564, 1.422, 14.79], [0.38, 4.053, 21.9], [7.38, 2.576, 23.283], [9.04, 0.093, 20.136], [5.557, 0.137, 20.147], [9.13, 6.536, 23.668], [5.8, 3.775, 18.202], [2.001, 2.662, 17.176], [5.71, 2.544, 19.74], [5.633, 5.28, 19.969], [1.816, 7.283, 17.964], [2.134, 3.729, 23.708], [7.385, 1.324, 21.696], [3.93, 6.542, 19.575], [3.889, 6.578, 21.702], [0.373, 1.327, 21.701], [2.184, 0.14, 20.024], [5.634, 5.168, 22.184], [0.378, 9.299, 21.902], [7.384, 6.577, 21.705], [2.182, 4.669, 16.473], [3.879, 9.298, 21.895], [9.129, 3.728, 23.716], [2.237, 9.422, 18.118], [3.717, 8.58, 14.528], [3.882, 7.83, 23.289], [0.282, 1.076, 19.435], [0.38, 7.832, 23.296], [9.131, 5.168, 22.192], [1.352, 0.754, 17.612], [5.632, 1.284, 23.648], [7.381, 7.829, 23.292], [3.88, 1.324, 21.696], [1.831, 2.574, 19.258], [7.383, 9.296, 21.898], [5.632, 6.534, 23.662], [8.947, 9.096, 17.985], [0.379, 2.58, 23.286], [4.146, 0.092, 18.103], [5.632, 10.412, 22.179], [0.383, 6.579, 21.71], [9.129, 8.98, 23.72], [2.129, 10.416, 22.185], [5.628, 3.726, 23.709], [7.431, 6.469, 19.477], [1.356, 8.658, 13.89], [10.441, 0.556, 15.103], [2.976, 2.014, 15.512], [2.129, 1.288, 23.653], [9.129, 10.416, 22.186], [7.47, 1.269, 19.38], [2.134, 5.169, 22.186], [3.471, 0.24, 13.278], [9.127, 1.286, 23.659], [2.891, 6.759, 15.377], [8.936, 7.79, 19.543], [6.996, 9.957, 18.276], [0.39, 9.072, 18.939], [0.744, 9.578, 15.283], [5.236, 4.437, 15.849], [4.188, 1.423, 14.456], [0.511, 9.111, 11.941], [3.705, 8.48, 19.177], [7.6, 9.42, 15.475], [3.771, 5.468, 16.226], [9.242, 0.589, 17.849], [5.358, 9.407, 18.897], [7.031, 7.765, 15.705], [8.991, 1.748, 16.162], [10.348, 8.367, 16.324], [2.435, 9.414, 16.025], [7.676, 4.829, 18.204], [3.928, 2.91, 17.94], [4.469, 5.699, 17.803], [9.362, 4.154, 18.521], [9.024, 9.186, 11.808], [7.699, 7.463, 17.305], [5.304, 2.682, 13.903], [9.963, 5.588, 15.098]]}, "structure_after_r2SCAN": {"cell_angstrom": [10.5, 10.5, 29.0], "elements": "O Si O Si O O Si Si O Si O Si O O O O Si O O O O Si Si O O O Si O O O O O Si O O O O Si O O O O Si O O Si Si Si O O O Si O O Si O O O O O O Si Si O O O O O Si Si Si Si O O O O O Hf O Hf O Hf O O O O Hf O O O Hf O O O Hf Hf O O O O O Hf O O O Hf O O O O O Hf Hf Hf Hf Hf Hf O O Hf O O O O Hf Hf O Hf O O Hf O Hf O O O O Hf Hf Hf O O O O O O Ge O Ge In O O Ge O Ge Ge In O O O O O Ge O O O O", "tags": "11000111100000111010100001100110101010001001010000001100100111111111110012121112111122121221121111122122122212211212212221221212222211112212121111111111111111111111111", "positions_angstrom": [[5.514, 7.687, 15.555], [7.063, -0.14, 14.42], [5.775, 4.204, 5.541], [0.482, 7.724, 6.184], [7.397, 4.171, 7.551], [2.855, 3.661, 9.915], [7.879, 10.185, 11.578], [4.712, 5.876, 12.29], [5.43, -0.129, 14.888], [7.151, 4.893, 6.104], [1.87, 5.605, 8.42], [2.647, 4.184, 8.43], [4.549, 8.046, 6.442], [10.038, 4.964, 7.416], [7.179, 2.532, 9.648], [7.913, 6.668, 14.368], [5.77, 7.146, 9.837], [0.224, 9.252, 5.64], [7.314, 7.694, 9.789], [6.677, 8.81, 7.555], [6.92, 9.861, 12.877], [1.114, 0.074, 6.092], [10.056, 5.0, 5.784], [2.691, 8.866, 8.345], [0.391, 0.531, 7.461], [1.007, 4.185, 11.73], [2.544, 3.765, 11.48], [0.072, 7.45, 7.76], [1.223, 1.496, 5.311], [10.25, 5.813, 9.974], [1.185, 0.396, 12.072], [8.544, 4.627, 5.28], [3.15, 8.933, 9.916], [0.797, 4.043, 5.304], [2.98, 2.305, 12.05], [3.434, 2.932, 5.596], [7.127, 10.133, 10.1], [5.918, 7.465, 7.073], [4.088, 4.281, 7.694], [10.306, 6.548, 5.302], [4.36, 7.349, 12.858], [8.363, 1.619, 7.646], [0.286, 5.98, 8.44], [9.11, 3.614, 10.909], [2.669, 10.062, 6.146], [8.866, 5.398, 14.049], [9.507, 0.617, 8.268], [7.537, 9.067, 8.901], [5.611, 6.534, 8.365], [2.092, 7.518, 6.132], [8.942, 9.605, 8.373], [4.738, 3.371, 6.498], [8.184, 1.279, 11.779], [9.7, 1.332, 9.711], [7.131, 2.637, 8.035], [1.788, 3.089, 7.558], [9.396, 5.572, 12.521], [5.706, 2.26, 7.268], [6.842, 6.506, 6.136], [7.859, 4.072, 14.279], [4.658, 8.309, 10.043], [8.54, 2.186, 10.5], [6.224, 3.889, 14.18], [5.708, 5.119, 13.305], [3.417, 4.925, 12.179], [2.037, 8.132, 10.751], [5.535, 5.987, 10.915], [3.285, -0.02, 10.503], [2.715, 0.696, 11.856], [10.089, 4.816, 11.26], [1.808, 2.898, 5.92], [3.081, 8.616, 6.78], [9.56, 2.446, 19.334], [2.516, 8.753, 23.503], [9.677, 5.109, 19.844], [6.016, 8.751, 23.499], [6.262, 7.586, 19.329], [0.767, 6.663, 19.353], [7.485, 2.162, 17.426], [4.267, 2.353, 23.065], [2.514, 5.576, 19.844], [4.154, 1.353, 19.355], [10.742, 5.439, 17.75], [10.592, 2.985, 16.973], [4.269, 3.823, 21.674], [7.768, 3.822, 21.683], [1.14, 6.226, 16.1], [2.525, 6.31, 23.448], [7.775, 1.246, 14.682], [0.766, 3.826, 21.686], [7.765, 2.349, 23.07], [9.379, -0.146, 19.92], [5.905, -0.079, 19.942], [9.515, 6.309, 23.454], [6.135, 3.563, 17.993], [2.3, 2.499, 17.016], [6.072, 2.334, 19.531], [6.021, 5.066, 19.752], [2.082, 7.128, 17.735], [2.52, 3.502, 23.495], [7.77, 1.096, 21.484], [4.342, 6.338, 19.386], [4.274, 6.351, 21.489], [0.758, 1.1, 21.488], [2.577, -0.083, 19.817], [6.019, 4.94, 21.971], [0.764, 9.071, 21.689], [7.769, 6.349, 21.492], [2.476, 4.498, 16.3], [4.265, 9.071, 21.682], [9.514, 3.5, 23.503], [2.571, 9.242, 17.911], [4.012, 8.434, 14.426], [4.267, 7.602, 23.076], [0.64, 0.854, 19.238], [0.766, 7.604, 23.083], [9.516, 4.941, 21.979], [1.703, 0.576, 17.418], [6.017, 1.057, 23.435], [7.766, 7.601, 23.079], [4.265, 1.096, 21.483], [2.167, 2.36, 19.092], [7.768, 9.068, 21.685], [6.018, 6.307, 23.449], [9.296, 8.922, 17.861], [0.764, 2.353, 23.073], [4.502, -0.098, 17.892], [6.017, 10.185, 21.966], [0.768, 6.352, 21.497], [9.514, 8.752, 23.507], [2.514, 10.188, 21.972], [6.014, 3.499, 23.496], [7.803, 6.275, 19.254], [1.467, 8.393, 13.76], [10.685, 0.384, 14.924], [3.243, 1.897, 15.335], [2.514, 1.061, 23.44], [9.514, 10.189, 21.973], [7.821, 1.072, 19.175], [2.519, 4.942, 21.973], [3.655, 0.101, 13.152], [9.512, 1.058, 23.446], [3.194, 6.577, 15.211], [9.333, 7.562, 19.373], [7.335, 9.754, 18.083], [0.749, 8.948, 18.773], [0.956, 9.394, 15.119], [5.501, 4.211, 15.659], [4.43, 1.261, 14.29], [0.58, 8.968, 11.878], [4.081, 8.239, 18.859], [7.835, 9.244, 15.342], [4.063, 5.273, 16.047], [9.584, 0.402, 17.661], [5.707, 9.195, 18.684], [7.261, 7.613, 15.652], [9.268, 1.573, 15.988], [10.581, 8.208, 16.2], [2.668, 9.244, 15.818], [8.034, 4.619, 17.992], [4.256, 2.723, 17.768], [4.811, 5.495, 17.605], [9.709, 3.946, 18.323], [9.115, 9.175, 11.621], [7.988, 7.278, 17.214], [5.563, 2.478, 13.694], [10.182, 5.412, 14.997]]}, "run_times": ["melt and quench of 2 cells with the learned potential PET-MAD, 64 runs (167 atoms): 2,345 to 8,513 s each on 4 vCPUs (AMD EPYC, Intel Xeon).", "r²SCAN relaxation, 126 runs (167 atoms): 116 to 744 s each on 16 vCPUs (AMD EPYC, Intel Xeon).", "HSE06 single point, 4 runs (167 atoms): 436 to 985 s each on 16 vCPUs (AMD EPYC, Intel Xeon).", "r²SCAN relaxation (167 atoms): 988 s on 16 vCPUs (Intel Xeon)."]}